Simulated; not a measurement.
{"formula": "LuBi3O6", "space_group": "R-3", "property": "Seebeck coefficient against doping and temperature", "of": {"carriers": "electrons"}, "method": {"name": "Boltzmann equation at a constant relaxation time, on HSE06's bands with spin–orbit coupling, as our own script fitted them to its levels and r²SCAN's", "program": "The DFT code and BoltzTraP2 26.3.1", "known_error": "In our only tests with gaps over 1 eV in r²SCAN, on three oxides and TiCoSb, whose gaps reach 2.2 eV, it fell short of all 14 measured coefficients, typically by a third."}, "notes": ["BoltzTraP2 interpolated the bands from 73 k-points that symmetry leaves distinct, and misses further points near the edges by about 2 meV.", "Each mass is that of one parabolic band with as many electrons and the same conductivity or Seebeck coefficient.", "The values without an axis are for grains of all orientations side by side.", "While one sign of carrier conducts, the coefficient depends on how the relaxation time changes with energy, and not on its length. The second set of values has scattering in proportion to the density of states, which in doped crystals missed measurements by more, nearly always falling short, and sometimes had the wrong sign.", "The highest power factor is sought among the dopings of 10¹⁷ to 10²¹ per cm³ that give the coefficient the carriers' own sign, and leave the Fermi level within 0.5 eV of the gap.", "Doping only moves the Fermi level in the static crystal's bands, which is crude at 10²¹ per cm³. Phonon drag and polarons are left out, and whether the crystal can be so doped or so heated isn't calculated.", "The remaining notes are on the crystal's structure and ground state.", "With spin–orbit coupling a gap in r²SCAN is usually too narrow, so it needn't be nearer the real one than the gap without."], "structure": {"cell": {"a": 10.336, "c": 10.951}, "sites": [["Lu", "3a", 0, 0, 0], ["Lu", "3b", 0, 0, 0.5], ["Bi", "18f", 0.0494, 0.257, 0.2058], ["O", "18f", 0.021, 0.1737, 0.869], ["O", "18f", 0.0526, 0.202, 0.3921]], "relaxed_in": "r²SCAN", "starting_structure": "a calculated one from the Materials Project"}, "values": {"net_doping_per_cm3": [1e+18, 1e+19, 1e+20, 1e+21], "seebeck_coefficient_microvolt_per_K": {"300 K": [-616, -418, -227, -71], "600 K": [-697, -499, -302, -114], "900 K": [-735, -537, -339, -144]}, "seebeck_coefficient_with_scattering_by_density_of_states_microvolt_per_K": {"300 K": [-550, -352, -159, -35], "600 K": [-637, -439, -244, -78], "900 K": [-689, -491, -294, -112]}, "seebeck_coefficient_by_axis_microvolt_per_K": {"a": {"300 K": [-616, -419, -228, -72], "600 K": [-699, -500, -304, -116], "900 K": [-737, -539, -341, -146]}, "c": {"300 K": [-613, -415, -225, -69], "600 K": [-693, -495, -298, -108], "900 K": [-730, -532, -334, -138]}}, "conductivity_over_relaxation_time_1e18_per_ohm_m_s": {"300 K": [0.014, 0.14, 1.4, 12], "600 K": [0.012, 0.12, 1.1, 9.5], "900 K": [0.0094, 0.094, 0.92, 7.8]}, "conductivity_over_relaxation_time_by_axis_1e18_per_ohm_m_s": {"a": {"300 K": [0.016, 0.16, 1.6, 13], "600 K": [0.013, 0.13, 1.3, 11], "900 K": [0.011, 0.11, 1.1, 9.0]}, "c": {"300 K": [0.01, 0.1, 1.0, 8.4], "600 K": [0.0085, 0.085, 0.83, 6.7], "900 K": [0.0066, 0.066, 0.65, 5.4]}}, "fermi_level_above_the_conduction_band_bottom_eV": {"300 K": [-0.12, -0.06, 0.01, 0.12], "600 K": [-0.3, -0.18, -0.06, 0.1], "900 K": [-0.5, -0.32, -0.14, 0.07]}, "conductivity_mass_in_electron_masses": {"300 K": [2.0, 2.0, 2.0, 2.4], "600 K": [2.4, 2.4, 2.4, 3.0], "900 K": [3.0, 3.0, 3.1, 3.6]}, "seebeck_mass_in_electron_masses": {"300 K": [2.6, 2.6, 2.6, 2.4], "600 K": [2.4, 2.4, 2.4, 2.1], "900 K": [2.2, 2.2, 2.1, 1.9]}, "highest_power_factor_over_relaxation_time_1e10_W_per_m_K2_s": {"300 K": 9.2, "600 K": 15, "900 K": 18}, "doping_at_that_power_factor_per_cm3": {"300 K": 3e+20, "600 K": 4e+20, "900 K": 6e+20}, "seebeck_coefficient_at_that_power_factor_microvolt_per_K": {"300 K": -140, "600 K": -178, "900 K": -189}, "gap_of_these_bands_eV": 3.17}, "ground_state": {"method": "r²SCAN", "program": "dft", "energy_above_hull_meV_per_atom": 67, "magnetic_order": "none"}, "notes_on_the_results": {"notes": ["The bands are r²SCAN's, corrected by a fit to HSE06's own levels at 36 k-points. Near the edges the fit misses a point that is left out of it by about 8 meV, on average.", "The bands have a gap of 3.17 eV, against a gap of 2.50 eV in r²SCAN with spin–orbit coupling.", "Within 0.3 eV of their bottom, the conduction bands have minima at the zone-boundary point k = (0, 1, 0.5) (one valley). Here k is in the reciprocal axes of the conventional cell. Valleys with a barrier of under 15 meV between them count as one.", "The remaining notes are on the crystal's structure and ground state.", "Without spin–orbit coupling, a wide gap in r²SCAN of an oxide of Bi is typically within about 10% of the measured edge of absorption."]}, "run_times": {"this_property": ["r²SCAN+SOC single point with band energies, 4 runs (20 atoms, 54 k-points): from 13 s (bands at 6 k-points) to 52 s (bands at 56 k-points) on 16 vCPUs, summing to 2.1 min.", "Gaussian-process model of a hybrid's correction to the bands, 3 runs: 1 to 2 s each on 4 vCPUs (Intel Xeon), summing to 5 s.", "HSE06+SOC single point with band energies, 5 runs (20 atoms, 3×3×3 k-mesh, bands at 6 k-points, light settings): 2.2 to 2.5 min each on 32 vCPUs (AMD EPYC), summing to 12 min.", "BoltzTraP2, band interpolation and Boltzmann transport (20 atoms, 10 bands, 73 irreducible k-points): 4 s on 4 vCPUs (Intel Xeon).", "BoltzTraP2, band interpolation and search for valleys (20 atoms, 10 bands, 73 irreducible k-points): 2 s on 4 vCPUs (Intel Xeon).", "Together these used 6.8 vCPU-hours."]}}